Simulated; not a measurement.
{"formula": "Y3Ag4Si4", "space_group": "Immm", "property": "orbital make-up of the electronic states", "method": {"name": "r²SCAN, with Löwdin's projections of the states", "program": "our DFT code", "known_error": "In our tests on 61 crystals, our DFT code and VASP agreed within 0.05 eV on a centre and 1 point on a share nine times in ten, but another choice of orbitals often changes a share by 10 to 60% of itself, and typically moves a centre by 0.1 eV, or by 0.3 for an early metal's d and 0.7 for a metal's p."}, "notes": ["Our DFT code projects the states on free atoms' orbitals, made orthogonal by Löwdin's method, and our own script averages over energy, so counts and shares are approximate.", "A shell's centre is the mean energy of the middle 80% of its filled states, over all its element's atoms, and its marks are the means around their 10% and 90% points. Its count includes its share of the bonds, so a formally empty shell has one too.", "Energies are from the Fermi level, and states are counted down to −12 eV, or −17 for Y 4d and Si 3p. A shell may have gaps between its marks, so its centre is a mean and needn't be a level. Weight in a distant band can pull a mark far out, and the centre too.", "Densities of states are of both spins, and are converged to about 5%, except beside narrow peaks and in dips. Those at the Fermi level are averaged over about 0.1 eV, so beside a steep edge they take in its tail.", "The rest of the states lies in shells that aren't named, such as most elements' outer s, or in no orbital, as between the atoms. Most metals' empty p shells aren't projected on, so their neighbours' counts and shares take in part of that weight.", "The d shell of Y is wide enough to take in part of the neighbours' states, so its weight in the filled states and at the Fermi level can be too high."], "values": {"filled_shells": {"Y 4d": {"electrons_per_atom": 2.2, "centre_eV": -2.59, "lower_mark_eV": -7.4, "upper_mark_eV": -0.5}, "Ag 4d": {"electrons_per_atom": 9.7, "centre_eV": -5.62, "lower_mark_eV": -6.5, "upper_mark_eV": -4.2}, "Si 3p": {"electrons_per_atom": 3.3, "centre_eV": -2.93, "lower_mark_eV": -6.3, "upper_mark_eV": -0.8}}, "states_at_the_fermi_level_per_eV_per_atom": 0.21, "mean_states_per_eV_per_atom_in_ranges_from_the_fermi_level": {"−1.5 to 0 eV": 0.46, "−0.3 to 0 eV": 0.26, "0 to 0.3 eV": 0.18, "0 to 1.5 eV": 0.3}, "shares_at_the_fermi_level_percent": {"Y 4d": 50, "Si 3p": 31, "Ag 4d": 10, "the rest": 9}, "states_at_the_fermi_level_per_eV_per_atom_of_its_element": {"Y 4d": 0.38, "Ag 4d": 0.055, "Si 3p": 0.18}}, "structure": {"cell": {"a": 4.271, "b": 6.986, "c": 14.18}, "sites": [["Y", "2a", 0, 0, 0], ["Y", "4j", 0.5, 0, 0.3737], ["Ag", "8l", 0, 0.3026, 0.3312], ["Si", "4h", 0, 0.175, 0.5], ["Si", "4i", 0, 0, 0.2159]], "relaxed_in": "r²SCAN", "starting_structure": "a calculated one, made by putting other elements into a structure from the Materials Project or the Crystallography Open Database and relaxing it with the learned potential PET-OMat"}, "ground_state": {"method": "r²SCAN", "program": "our DFT code", "energy_above_hull_meV_per_atom": 4, "magnetic_order": "none"}, "notes_on_the_results": {"notes": ["Within 1.5 eV of the Fermi level the density of states, per eV and atom and averaged over about 0.1 eV, is highest (0.68) at −1.35 eV. Within 1.5 eV of the Fermi level it is lowest (0.16) at +0.55 eV."]}, "run_times": {"this_property": ["Our DFT code, r²SCAN single point with density of states (11 atoms, 9×9×9 k-mesh, 16×16×16 k-mesh for the density of states): 55 s on 16 vCPUs (AMD EPYC)."]}}